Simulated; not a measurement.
{"formula": "Zr2Rh2BiAs", "space_group": "Pm", "property": "electric field gradients and quadrupole couplings", "method": {"name": "r²SCAN", "program": "dft", "known_error": "In our tests on 74 crystals, 83 quadrupole couplings of various elements lay typically 10% from the measured ones, and within 25% four times in five, though small ones can be far off."}, "notes": ["The gradients are for atoms at rest. Vzz is the tensor's principal value of largest size. A coupling is the size of eQVzz/h, for the isotope's tabulated quadrupole moment Q (Stone, IAEA, INDC(NDS)-0833, 2021, and for Bi arXiv:2503.19488). A site's number counts its element's sites in the structure's order. The gradients are calculated with harder PAW data than usual, which can change the gradients at elements other than Bi by about a tenth.", "Spin–orbit coupling is left out, which can move the gradients at and beside Bi. In our tests it moved some heavy elements' by next to nothing, and Bi's in Bi₂Se₃ by over half."], "caution": "Some of these results are doubtful; see the notes after them.", "structure": {"cell": {"a": 10.814, "b": 4.41, "c": 10.842, "beta": 109.53}, "sites": [["Zr", "1a", 0, 0, 0], ["Zr", "1a", 0.2402, 0, 0.7539], ["Zr", "1a", 0.4913, 0, 0.5083], ["Zr", "1a", 0.7482, 0, 0.2711], ["Zr", "1b", 0.1204, 0.5, 0.3944], ["Zr", "1b", 0.373, 0.5, 0.1342], ["Zr", "1b", 0.6124, 0.5, 0.8761], ["Zr", "1b", 0.8742, 0.5, 0.6318], ["Rh", "1a", 0.0007, 0, 0.7545], ["Rh", "1a", 0.2414, 0, 0.5148], ["Rh", "1a", 0.504, 0, 0.2682], ["Rh", "1a", 0.744, 0, 0.0067], ["Rh", "1b", 0.1227, 0.5, 0.1222], ["Rh", "1b", 0.3607, 0.5, 0.8744], ["Rh", "1b", 0.6098, 0.5, 0.6241], ["Rh", "1b", 0.873, 0.5, 0.3948], ["Bi", "1a", 0.2439, 0, 0.2596], ["Bi", "1a", 0.4941, 0, 0.0092], ["Bi", "1a", 0.7444, 0, 0.755], ["Bi", "1b", 0.8719, 0.5, 0.1353], ["As", "1a", 0.9955, 0, 0.5107], ["As", "1b", 0.121, 0.5, 0.8798], ["As", "1b", 0.3673, 0.5, 0.6329], ["As", "1b", 0.6204, 0.5, 0.3866]], "relaxed_in": "r²SCAN", "starting_structure": "a calculated one from the Open Quantum Materials Database"}, "values": {"sites": {"Zr1": {"Vzz_1e21_V_per_m2": 0.62, "asymmetry": 0.67, "isotope": "91Zr", "quadrupole_coupling_size_MHz": 2.62, "highest_NQR_line_MHz": 0.731}, "Zr2": {"Vzz_1e21_V_per_m2": -0.27, "asymmetry": 0.58, "isotope": "91Zr", "quadrupole_coupling_size_MHz": 1.15, "highest_NQR_line_MHz": 0.325}, "Zr3": {"Vzz_1e21_V_per_m2": -0.85, "asymmetry": 0.66, "isotope": "91Zr", "quadrupole_coupling_size_MHz": 3.62, "highest_NQR_line_MHz": 1.01}, "Zr4": {"Vzz_1e21_V_per_m2": 1.07, "asymmetry": 0.15, "isotope": "91Zr", "quadrupole_coupling_size_MHz": 4.56, "highest_NQR_line_MHz": 1.36}, "Zr5": {"Vzz_1e21_V_per_m2": 2.3, "asymmetry": 0.01, "isotope": "91Zr", "quadrupole_coupling_size_MHz": 9.8, "highest_NQR_line_MHz": 2.94}, "Zr6": {"Vzz_1e21_V_per_m2": 0.94, "asymmetry": 0.1, "isotope": "91Zr", "quadrupole_coupling_size_MHz": 3.98, "highest_NQR_line_MHz": 1.19}, "Zr7": {"Vzz_1e21_V_per_m2": -0.67, "asymmetry": 0.37, "isotope": "91Zr", "quadrupole_coupling_size_MHz": 2.84, "highest_NQR_line_MHz": 0.83}, "Zr8": {"Vzz_1e21_V_per_m2": 0.74, "asymmetry": 0.97, "isotope": "91Zr", "quadrupole_coupling_size_MHz": 3.13, "highest_NQR_line_MHz": 0.832}, "Rh1": {"Vzz_1e21_V_per_m2": 1.52, "asymmetry": 0.64}, "Rh2": {"Vzz_1e21_V_per_m2": 1.2, "asymmetry": 0.47}, "Rh3": {"Vzz_1e21_V_per_m2": -2.1, "asymmetry": 0.96}, "Rh4": {"Vzz_1e21_V_per_m2": 1.24, "asymmetry": 0.35}, "Rh5": {"Vzz_1e21_V_per_m2": -0.95, "asymmetry": 0.61}, "Rh6": {"Vzz_1e21_V_per_m2": -2.41, "asymmetry": 0.84}, "Rh7": {"Vzz_1e21_V_per_m2": -2.38, "asymmetry": 0.53}, "Rh8": {"Vzz_1e21_V_per_m2": 0.99, "asymmetry": 0.18}, "Bi1": {"Vzz_1e21_V_per_m2": 6.06, "asymmetry": 0.28, "Vzz_axis": "at 88° to its shortest bond (to Rh)", "isotope": "209Bi", "quadrupole_coupling_size_MHz": 61.8, "highest_NQR_line_MHz": 10.2}, "Bi2": {"Vzz_1e21_V_per_m2": 7.73, "asymmetry": 0.72, "Vzz_axis": "at 72° to its shortest bond (to Rh)", "isotope": "209Bi", "quadrupole_coupling_size_MHz": 78.9, "highest_NQR_line_MHz": 12.6}, "Bi3": {"Vzz_1e21_V_per_m2": -2.0, "asymmetry": 0.05, "Vzz_axis": "at 32° to its shortest bond (to Rh)", "isotope": "209Bi", "quadrupole_coupling_size_MHz": 20.4, "highest_NQR_line_MHz": 3.39}, "Bi4": {"Vzz_1e21_V_per_m2": 7.11, "asymmetry": 0.76, "Vzz_axis": "towards a neighbouring Rh", "isotope": "209Bi", "quadrupole_coupling_size_MHz": 72.5, "highest_NQR_line_MHz": 11.5}, "As1": {"Vzz_1e21_V_per_m2": -1.32, "asymmetry": 0.82, "isotope": "75As", "quadrupole_coupling_size_MHz": 9.91, "highest_NQR_line_MHz": 5.48}, "As2": {"Vzz_1e21_V_per_m2": -2.39, "asymmetry": 0.24, "isotope": "75As", "quadrupole_coupling_size_MHz": 17.9, "highest_NQR_line_MHz": 9.06}, "As3": {"Vzz_1e21_V_per_m2": -1.59, "asymmetry": 0.78, "isotope": "75As", "quadrupole_coupling_size_MHz": 11.9, "highest_NQR_line_MHz": 6.54}, "As4": {"Vzz_1e21_V_per_m2": 2.15, "asymmetry": 0.85, "isotope": "75As", "quadrupole_coupling_size_MHz": 16.2, "highest_NQR_line_MHz": 9.0}}}, "ground_state": {"method": "r²SCAN", "program": "dft", "energy_above_hull_meV_per_atom": 35, "magnetic_order": "none"}, "notes_on_the_results": {"notes": ["By Löwdin's projections, Bi1's p orbital along the axis of Vzz holds 1.21 electrons, and the two across it 1.23 each on average; Bi2's p orbital along the axis of Vzz holds 1.21 electrons, and the two across it 1.22 each on average; Bi4's p orbital along the axis of Vzz holds 1.21 electrons, and the two across it 1.23 each on average. These counts move charge from anions to cations, so they compare only between sites with like neighbours, and to about 0.03 electron. In our tests an imbalance of under 0.2 electron followed the gradient poorly.", "Where the asymmetry is near 1, Vzz's sign and axis say little.", "The remaining notes are on the crystal's structure and ground state.", "Spin–orbit coupling narrows the gap in r²SCAN little, if at all. In our tests on such compounds of Pb, Bi or Po, that gap was typically 20 to 30% narrower than HSE06's, which may itself be too wide."]}, "run_times": {"this_property": ["r²SCAN single point with electric field gradients (24 atoms, 84 k-points, 800 eV cutoff): 93 s on 16 vCPUs (Intel Xeon).", "r²SCAN single point (24 atoms, 84 k-points): 24 s on 16 vCPUs (AMD EPYC).", "Together these used 31 vCPU-minutes."]}}